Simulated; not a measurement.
{"formula": "SiP2", "space_group": "Pa-3", "property": "relaxed structure and ground state", "method": {"name": "r²SCANh", "program": "dft", "in_general": "The crystal is relaxed with density functional theory in a plane-wave PAW code, using r²SCANh, a hybrid of r²SCAN with a tenth of exact exchange, with spin. DFT starts from a learned potential's guess (PET-MAD or PET-OMat) where that lies near the starting structure, and from the starting structure too where the guess goes far. A few collinear magnetic orders are tried wherever a moment survives, and the relaxation keeps the starting symmetry unless such an order lowers it. All this is at 0 K, for perfectly ordered crystals, without zero-point energy, spin–orbit coupling, a Hubbard U or long-range dispersion forces. Here r²SCAN relaxes each crystal first and searches its magnetic orders. r²SCANh then relaxes it again on a coarser k-mesh, and its energy is corrected to the usual mesh by the change that r²SCAN shows between the two. That leaves an error of about 2 meV per atom in an insulator, and up to 20 in a metal. Where both functionals give a crystal no moments and a gap of over 0.15 eV, and r²SCAN shows that the coarser mesh displaces its structure, that is corrected in the same way."}, "notes": ["r²SCANh began from r²SCAN's result, and ran on a coarser k-mesh. Its energy is corrected to the usual mesh by the change that r²SCAN shows between the two, which in a metal leaves it uncertain by 5 to 20 meV per atom."], "caution": "Some of these results are doubtful; see the notes after them.", "structure": {"cell": {"a": 5.709}, "sites": [["Si", "4a", 0, 0, 0], ["P", "8c", 0.3914, 0.3914, 0.3914]], "relaxed_in": "r²SCANh", "starting_structure": "a measured one from the Crystallography Open Database", "before_relaxation": {"space_group": "Pa-3", "cell": {"a": 5.691}, "sites": [["Si", "4a", 0, 0, 0], ["P", "8c", 0.3906, 0.3906, 0.3906]]}}, "values": {"volume_Å3_per_atom": 15.51, "density_g_per_cm3": 3.21, "formation_energy_eV_per_atom": -0.142, "magnetic_order": "none"}, "measured": ["Measured at an unlisted temperature: a = 5.691 Å (Zeitschrift für Kristallographie 167, 1, 1984; COD 8104412). The relaxed volume is 0.9% larger. In the measured cell, the relaxed fractional coordinates put every atom within 0.01 Å of its measured place."], "notes_on_the_results": {"notes": ["Relaxed SiP₂: space group Pa-3, 12 atoms in the primitive cell, 15.51 Å³ per atom, 3.21 g/cm³", "Neighbours: Si has 6 P at 2.40 Å [SiP₆ octahedron, angles 86 to 94°]. P has 1 P at 2.15 Å and 3 Si at 2.40 Å.", "Formation energy: −0.142 eV per atom, from Si (space group Fd-3m) and black P (space group Cmce; measured enthalpies start from red P or else from white P, which lies higher).", "Magnetism: no moments.", "r²SCAN had relaxed the crystal to 15.64 Å³ per atom.", "Band gap (r²SCANh): not settled. The run ends with no gap, but an unscreened hybrid keeps a slight overlap of bands that its start had, so a gap of a few tenths of an eV isn't ruled out."]}, "run_times": {"this_calculation": ["r²SCAN single point, 6 runs (12 atoms): from 3 s (54 k-points) to 6 s (250 k-points, spin-polarised, light settings) on 4 vCPUs (AMD EPYC), summing to 28 s.", "r²SCAN relaxation (12 atoms, 250 k-points, 5 steps): 5 s on 16 vCPUs (AMD EPYC).", "r²SCANh relaxation (12 atoms, 54 k-points, 4 steps): 30 s on 16 vCPUs (AMD EPYC).", "Together these used 11 vCPU-minutes."]}}